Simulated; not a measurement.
{"step": "RuO4* → RuO3* + O*", "covered_by": "CH3*, 6 in the cell, or 5.9 a nm²", "face": "Ru(0001)", "about": "Part of a network of reactions for the thermal atomic layer deposition of Ru on itself. The slab was cut from the crystal at rev-vdW-DF2's lattice (a = 2.711, c = 4.276 Å), and is 6.4 Å thick, with its lowest 50% of atoms held. In rev-vdW-DF2's tests of this slab with Cl, CO and an adatom, a finer k-mesh than the energies' moved an energy of adsorption by up to 0.01 eV (0.5%), a wider cell (where the site was the same) by 0.01 eV (0.6%), and more held layers by 0.07 eV (3.3%), where the percentages are of those energies' mean size.", "method": "Plane-wave PAW DFT in our DFT code. rev-vdW-DF2 made the structures and vibrations, from starts that learned potentials proposed, and r²SCAN+rVV10, optB88-vdW and RPBE are single points on those structures. optB88-vdW is close kin to rev-vdW-DF2, so their agreement shows little. RPBE has no dispersion, so it binds large fragments too weakly, to the slab and to each other. A star marks what is adsorbed. Energies are electronic, with no zero-point energy unless they say so. PET-MAD ran with D3 dispersion. The slab is Ru64, with its lowest 32 atoms held, in a cell of 1.02 nm² by 22.5 Å, with a dipole correction. Its k-mesh is 2×2 shifted for structures and 3×3 shifted for energies, which are extrapolated from a Gaussian smearing of 0.2 eV. Each energy had a search for lower electronic states. rev-vdW-DF2's also tested for a magnet, and the other methods have spin only where it found one. In a bond or a structure the slab's atoms are marked (s) and the layer's (l), and z is from the slab's highest atom under the layer alone. Atoms count as bonded within 1.22 times the sum of their covalent radii plus 0.1 Å, and hollows of different stacking aren't told apart. Wavenumbers are with the slab held still, so by the reduced mass the stretch of a bond to one of its atoms is too low, by up to about half where that atom is much the lighter. The layer is held still too, so the stretch of a heavy atom's bond to one of its light atoms can be several times too low. The layer's copies are spectators, and whatever the equation names is added to them. Every structure has that same count, which stay whole on the slab but are arranged anew, and its energy is taken against the layer alone, as its own search arranged it, which needn't be the lowest way. What is added can squeeze the spectators into the rest of a small cell, which can cost more than on a wide face at this coverage. Only a metal atom that is added, bare or in a complex, may bond to spectators, and not if one of its ligands is their like. Any other bond to one counts as another species, and so as another step. Whether such a layer would form, or last at a process's temperature, isn't tested here. Each reactant and product is at its lowest found, in a cell of its own with the whole layer. But RuO4* was sought by landing the free molecule, so a lower form may lie behind a barrier. A path may pass through such a form, and the values still count from the given one.", "the_layer_alone_in_rev-vdW-DF2": {"copies_by_their_bonds": {"C to 3 Ru": 4, "C to 2 Ru": 2}}, "search": "The learned potential PET-MAD began 18 scans and 40 guesses with the bonds half made, tried tops in 64 further arrangements of the spectators, and refined the lowest. DFT tried 3 of its lowest paths, and a lower one may exist. Moves between sites, of the spectators too, are taken to be faster than the step.", "known_errors": ["Against 15 barriers of small molecules on Ru, Rh, Ir and NiAl, derived from measurements (three are those of functionals that match molecular beams, one of them RPBE), the mean absolute error was 0.41 eV (46% of the mean size) in rev-vdW-DF2, 0.50 (55%) in r²SCAN+rVV10, 0.35 (39%) in optB88-vdW and 0.16 (18%) in RPBE. On average rev-vdW-DF2 put the 7 from the gas 0.56 eV (77%) too low, the 5 splittings on the surface 0.29 eV (31%) too low and the 3 recombinations 0.28 eV (22%) too high. In rev-vdW-DF2, 29 differences between them of over 0.2 eV (0.87 on average) were 58% off, and 86% had the right sign. So rev-vdW-DF2 missed our pass mark (0.2 eV and 25%, with differences under 50% off and 85% right in sign). RPBE met it. Trends between faces are barely tested. No measured case had a halogen, a precursor or a large ligand, or was on Mo or a silicide.", "In all 26 whole reactions that were checked against tabulated enthalpies (of metal halides, carbonyls and RuO₄), all four methods put the way from the gaseous precursor to the film too far uphill, by a mean 1.6 to 1.9 eV a molecule (47% to 57% of the mean size). Their spread doesn't show this error, and how it's shared among the steps is unknown.", "That check is of clean faces. Among spectators only two values were checked, water's binding among O on Ru and CO's barrier to burning among O on Rh (with 0.44 of a layer, against the measured 0.5), and the mean absolute error was 0.18 eV (20% of the mean size) in rev-vdW-DF2, 0.33 (37%) in r²SCAN+rVV10, 0.18 (21%) in optB88-vdW and 0.27 (30%) in RPBE. These are too few for a pass.", "A lower arrangement may exist. A fragment that is no step's reactant has seldom had such a start.", "Of 161 random states and tops on covered faces, a search twice as long from another seed found one lower by over 0.1 eV for 29 (18%), by 1.12 eV at most, and only a higher one for 25. It found one for 1 of the 2 that had none.", "In 14 random cases with no spin in the narrower cells, VASP's r²SCAN+rVV10 gave the saddles' heights over their two ends within 0.008 eV of this program's on average (1.0% of their mean size), and 0.04 eV at worst."], "outcome": "The top is a saddle that was converged on DFT's forces, with a negative curvature along its mode. DFT relaxations from its two sides gave the structures before and after it. Those could stop at 0.05 eV/Å, so either may be a shelf and no true minimum.", "top_above_the_reactants_eV": {"covered": {"rev-vdW-DF2": 0.1, "r²SCAN+rVV10": 0.11, "optB88-vdW": 0.04, "RPBE": -0.07, "range": "0.18 eV, of values near zero (0.07 eV without RPBE)"}, "clean": {"rev-vdW-DF2": 0.13, "r²SCAN+rVV10": 0.08, "optB88-vdW": 0.14, "RPBE": 0.22}}, "top_above_the_free_molecule_eV": {"covered": {"rev-vdW-DF2": -3.69, "r²SCAN+rVV10": -4.3, "optB88-vdW": -3.96, "RPBE": -1.56, "range": "2.74 eV, 81% of their mean size (0.61 eV without RPBE)", "signs": "agree"}, "clean": {"rev-vdW-DF2": -4.57, "r²SCAN+rVV10": -5.36, "optB88-vdW": -4.55, "RPBE": -2.63}}, "rise_of_the_top_from_the_clean_face_eV": {"rev-vdW-DF2": 0.88, "r²SCAN+rVV10": 1.06, "optB88-vdW": 0.59, "RPBE": 1.07, "range": "0.48 eV, 53% of their mean size (0.47 eV without RPBE)", "signs": "agree"}, "rates": {"about": "By transition-state theory, at kT/h over the highest in free energy of the top and the two sides, with no tunnelling, diffusion or count of equivalent paths. Where two fragments meet, a constant is per site, and is to be multiplied by both coverages. The adsorbate's atoms vibrate harmonically on a rigid slab, with imaginary modes and those under 50 cm⁻¹ raised to that, which understates the entropy of what is loosely bound. They leave out the layer's own vibrations and the entropy of its arrangements. The products apart have no energy here, so no rise to them is counted.", "°C": [200, 300, 400], "forward": {"rev-vdW-DF2_zero_point_change_to_the_top_eV": -0.01, "rev-vdW-DF2_prefactor_over_the_top_at_300_°C_per_s": "4.7e+12", "log10_rate_constant_per_s": {"rev-vdW-DF2": [11.7, 11.9, 12.0], "r²SCAN+rVV10": [11.5, 11.8, 11.9], "optB88-vdW": [12.4, 12.4, 12.5], "RPBE": [13.0, 13.1, 13.1], "range": [1.5, 1.3, 1.2], "range_without_RPBE": [0.9, 0.6, 0.6]}}, "from_the_gas": {"about": "Of an ideal gas that is trapped at every collision, and then either leaves or takes this step, on 15 sites a nm². It assumes a free way to where the path begins, which may be a ready hole in the layer, so the real chance may be orders of magnitude lower.", "collisions_per_site_and_s_at_10_Pa": [6300.0, 5700.0, 5300.0], "log10_chance_per_collision_if_the_way_in_is_free": {"rev-vdW-DF2": [0.0, 0.0, 0.0], "r²SCAN+rVV10": [0.0, 0.0, 0.0], "optB88-vdW": [0.0, 0.0, 0.0], "RPBE": [0.0, 0.0, 0.0], "range": [0.0, 0.0, 0.0], "range_without_RPBE": [0.0, 0.0, 0.0]}}}, "in_rev-vdW-DF2": {"apart": {"RuO4*": "Ru to 3 Ru; O to 2 Ru (×2); O to 1 Ru (×2)", "O*": "O to 3 Ru"}, "along_the_path": {"before": {"eV_against_the_top_on_the_structures_mesh": -0.01, "parting_Ru1–O3_Å": 2.14, "bonded": "Ru to 3 Ru; O to 2 Ru (×2); O to 1 Ru (×2)"}, "top": {"eV_against_the_top_on_the_structures_mesh": 0.0, "parting_Ru1–O3_Å": 2.31, "bonded": "Ru to 3 Ru; O to 2 Ru (×2); O to 1 Ru (×2)"}, "after": {"eV_against_the_top_on_the_structures_mesh": -0.28, "parting_Ru1–O3_Å": 3.07, "bonded": "Ru to 3 Ru; O to 2 Ru; O to 3 Ru; O to 1 Ru (×2)"}}, "at_the_top": {"bonds_to_the_slab_Å": {"Ru1–Ru(s)": [2.47, 2.56, 2.58], "O2–Ru(s)": [2.04, 2.07], "O3–Ru(s)": [2.02, 2.06], "O4–Ru(s)": [1.97], "O5–Ru(s)": [1.97]}, "own_bonds_Å": {"Ru1–O2": 2.01, "Ru1–O3": 2.31, "Ru1–O4": 1.85, "Ru1–O5": 1.85}, "bader_charge_e": -2.17, "bader_charges_e": {"Ru1": 1.18, "O2": -0.87, "O3": -0.9, "O4": -0.8, "O5": -0.8}, "work_function_eV": {"the_layer_alone": 3.84, "with_it": 4.79}, "wavenumbers_cm-1": "34i 136 146 179 221 221 319 356 377 391 424 475 514 652 674", "to_the_nearest_spectators_Å": ["O3–H(l) 2.38", "O4–C(l) 2.73", "O2–C(l) 2.76"], "structure_Å": "Ru1 0.00 0.00 1.93; O2 -1.96 0.34 1.63; O3 -0.85 -2.09 1.49; O4 1.68 -0.75 2.05; O5 0.37 1.81 1.99; Ru(s) 1.60 -0.78 0.08; Ru(s) 0.18 1.74 0.04; Ru(s) -1.37 -0.75 0.02; Ru(s) -2.57 1.67 0.16; Ru(s) 0.11 -3.02 -0.03; H(l) -1.51 -4.17 2.44; C(l) 2.76 -3.26 2.15; C(l) -3.24 2.78 1.90"}}, "notes": ["On the clean face, the saddle's mode hardly changes the reacting Ru–O distance, so it's mainly another motion, such as a turn, a slide or an approach to the slab.", "Where a top lies below the reactants or the products, the barrier is only the rise to the higher of those."], "doubts": ["The barrier to getting through the layer from the gas has no estimate here, and may be what limits this step.", "Some of these results are doubtful; see the notes after them."], "notes_on_the_results": {"doubts": ["In rev-vdW-DF2 1 of 5 starts of RuO4* didn't stay as they were. The lowest of those became RuO3* + O*, 0.00 eV above the given state, which may be short-lived.", "On PET-MAD 6 of 56 starts of RuO4* broke up, so it may split where it reaches the slab, as most of those starts put it in a ready hole in the layer. Its state is only the lowest that stayed whole.", "In rev-vdW-DF2 3 of 5 starts of RuO4* on the clean face didn't stay as they were. The lowest of those became RuO2* + 2 O*, 0.89 eV below the given state, which may be short-lived.", "On PET-MAD 25 of 64 starts of RuO4* on the clean face broke up, so it may split as it lands. Its state is only the lowest that stayed whole.", "In RuO4* on the clean face one Ru–O bond is 2.38 Å, against another's 1.83, so that ligand has nearly left.", "In RuO4* on the clean face one Ru–O bond is 2.37 Å, against another's 1.83, so that ligand has nearly left."]}, "run_times": ["a search for a fragment's layers with the learned potential PET-MAD (120 atoms): 2,572 s on 16 vCPUs (AMD EPYC).", "anneals by molecular dynamics, and relaxations with a learned potential, and not DFT (88 atoms): 100 s on one shared H100.", "relaxations with a learned potential, and not DFT (88 atoms): 2 s on one shared H100.", "rev-vdW-DF2 relaxation of a slab in our DFT code, 4 runs (88 atoms): 51 to 123 s each on 16 vCPUs (AMD EPYC).", "rev-vdW-DF2 single point on a slab in our DFT code, with a search for lower electronic states, 3 runs (88 to 93 atoms): 33 to 283 s each on 16 vCPUs (AMD EPYC).", "a search for a fragment's poses with the learned potential PET-MAD (69 atoms): 310 s on 16 vCPUs (AMD EPYC).", "a search for a step's saddles with the learned potential PET-MAD, 2 runs (69 to 93 atoms): 649 to 1,455 s each on 16 vCPUs (AMD EPYC, Intel Xeon).", "a search for a fragment's poses among spectators with the learned potential PET-MAD (93 atoms): 1,119 s on 16 vCPUs (Intel Xeon).", "rev-vdW-DF2 search for a saddle and its ends in our DFT code, with the learned potential PET-MAD choosing the steps (93 atoms): 3,734 s on 16 vCPUs (Intel Xeon).", "r²SCAN+rVV10 single point on a slab in our DFT code, with a search for lower electronic states, 2 runs (88 to 93 atoms): 124 to 537 s each on 16 vCPUs (AMD EPYC, Intel Xeon).", "optB88-vdW single point on a slab in our DFT code, with a search for lower electronic states, 2 runs (88 to 93 atoms): 43 to 105 s each on 16 vCPUs (AMD EPYC, Intel Xeon).", "RPBE single point on a slab in our DFT code, with a search for lower electronic states, 2 runs (88 to 93 atoms): 45 to 79 s each on 16 vCPUs (AMD EPYC, Intel Xeon).", "rev-vdW-DF2 force constants of an adsorbate by finite differences in our DFT code (93 atoms): 1,091 s on 16 vCPUs (AMD EPYC)."]}